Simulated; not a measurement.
{"material": "amorphous SiO₂/largely crystalline HfO₂ with an oxide layer of 50% Ga and 50% Sn", "family": "dipole layers between amorphous silica and largely crystalline hafnia", "design": {"dopant": "Sn", "codopant": "Ga", "share": 50}, "added_cations_1e14_per_cm2": {"Ga": 3.63, "Sn": 3.63}, "method": "Learned potentials made this structure. NEP89 quenched the two films, and PET-MAD relaxed them, and then, with every mass set to 25 u, melted the middle of the stack at 5000 K, held it at 3200 K for 4.5 ps, cooled it to 1400 K in 9 ps and then to 100 K, and relaxed it. r²SCAN at 500 eV (PAW, Γ point, dipole correction) then relaxed it for up to 12 steps, towards 0.12 eV/Å. Atoms tagged 0 stayed where the potentials put them, and those tagged 2 moved as one body. The undoped stacks' and crystalline oxides' values were calculated beforehand in the DFT code, with the same PAW files. A threshold shift is the vacuum step of a blank, which is the same stack with a layer of HfO₂, less this stack's.", "check_against_measurements": "This method missed its check: for six elements, differences between mean shifts were 0.32 V off, where 0.25 was allowed and predicting no change gives 0.44. That supports a large change's direction, and not its size. The other quantities are unchecked. No measured shift was compared for Ga. No measured shift was compared for Sn.", "limits": "There is no silicon channel, gate metal or fixed charge, and the layer was put at the interface by hand. The potentials have no explicit long-range electrostatics. PET-MAD's energies favour large dipoles more than r²SCAN's do, so it probably exaggerates differences between layers. The slab's free faces can set its gap. The melt's height is fixed by an assumed volume for each oxide, which the added thickness mostly repeats.", "note": "This is one small glass. Its step scatters from glass to glass by 0.6 to 1.2 V, depending on the layer, so only the mean of many is a prediction. A state's shares are as the DFT code divides it among the atoms, and another division would give other shares.", "zero_of_the_shifts": "The blank only adds HfO₂ to HfO₂, which should shift nothing, yet its vacuum step lies 0.26 ± 0.05 V from that of the stack with no layer, for an unknown cause. So the zero of these shifts is unsure by about that much, and those from the blank were mostly more negative than the measured ones.", "threshold_shift_of_all_cells_V": {"mean": 0.035, "standard_error": 0.071, "cells": 122, "mean_from_the_stack_with_no_layer": 0.296}, "r2SCAN": {"vacuum_step_hafnia_less_silica_eV": -3.119, "slab_gap_eV": 2.407, "highest_filled_state_shares": {"O": 0.96, "Si": 0.04, "Hf": 0.0, "Ga": 0.0, "Sn": 0.0}, "lowest_empty_state_shares": {"O": 0.59, "Si": 0.03, "Hf": 0.08, "Ga": 0.07, "Sn": 0.24}, "threshold_shift_V": 1.502, "largest_force_left_eV_per_angstrom": 0.068, "dopants": {"Ga": {"effective_coordination_number": 3.91, "oxygen_bond_angstrom": 1.846, "share_of_its_oxygens_on_Si": 0.4, "share_of_its_oxygens_on_Hf": 0.6}, "Sn": {"effective_coordination_number": 4.91, "oxygen_bond_angstrom": 2.006, "share_of_its_oxygens_on_Si": 0.3, "share_of_its_oxygens_on_Hf": 0.7}}, "Si_O_Si_bridges": 42, "oxygens_on_one_Si": 13, "O_O_bonds": 0}, "structure_from_the_learned_potentials": {"cell_angstrom": [10.5, 10.5, 29.0], "elements": "O O O O Si O Si O O O O O Si O O Si Si Si O Si Si O O O Si O Si O O Si O O O Si O O O O O Si Si O O Si O O O O O Si Si O O O O O O Si Si O Si O O O Si Si O O Si O O Si O O Hf Hf O O O O O O O O O Hf Hf O Hf O Hf Hf Hf Hf O O Hf O Hf O O O O O O O O Hf Hf O Hf Hf Hf O O O Hf O O O O O O Hf O Hf O O O O O O Hf Hf O O O Hf O O O O Hf Hf Ga O O Sn Ga O O Ga O Sn O Sn O O O O O O Ga Sn O O", "tags": "1011000011011110101110010000111011011111000100010111010000001110010100101121121211222112121112222122121112122222112222212112111112122121111222121111111111111111111111", "positions_angstrom": [[3.348, 8.267, 10.172], [8.443, 6.073, 7.802], [5.676, 5.306, 11.936], [6.699, 9.772, 9.759], [9.724, 2.888, 8.284], [2.887, 0.908, 7.988], [4.263, 3.494, 6.956], [10.034, 6.24, 5.793], [0.856, 9.134, 10.067], [9.387, 5.661, 12.891], [4.219, 4.968, 6.289], [9.688, 6.528, 10.345], [3.527, 1.75, 9.385], [5.57, 6.898, 9.875], [9.83, 8.132, 12.55], [7.697, 0.242, 5.814], [3.044, 2.634, 12.336], [8.454, 5.959, 6.169], [9.74, 0.451, 11.67], [9.126, 6.882, 11.86], [4.065, 5.449, 12.187], [3.634, 6.554, 8.151], [2.22, 6.694, 5.987], [9.405, 6.695, 15.62], [1.938, 1.7, 6.902], [7.77, 4.581, 5.579], [6.352, 8.117, 6.073], [4.83, 7.526, 5.929], [7.527, 7.14, 11.672], [6.104, 0.513, 10.546], [7.568, 5.108, 10.032], [3.028, 2.708, 6.2], [8.92, 8.832, 8.99], [8.958, 5.543, 9.254], [8.655, 2.882, 7.096], [9.234, 3.03, 11.834], [3.701, 6.64, 13.197], [3.601, 4.069, 12.872], [3.01, 2.673, 10.747], [8.898, 1.679, 11.044], [7.491, 9.409, 8.457], [9.236, 10.458, 5.37], [0.541, 7.594, 7.887], [2.351, 9.435, 10.616], [6.641, 9.567, 5.341], [3.904, 3.24, 8.548], [10.012, 4.357, 8.918], [7.3, 1.396, 11.19], [6.643, 8.289, 7.656], [3.958, 6.849, 9.687], [6.572, 6.111, 10.857], [2.89, 0.374, 10.376], [7.672, 0.173, 7.448], [2.001, 9.265, 12.297], [0.144, 10.117, 7.655], [0.609, 8.67, 5.486], [5.844, 3.1, 6.785], [0.024, 8.908, 8.735], [0.727, 7.261, 6.287], [7.322, 1.73, 5.261], [8.189, 7.537, 16.295], [4.051, 1.518, 13.068], [3.386, 5.738, 10.73], [1.306, 0.767, 5.73], [0.179, 10.134, 6.024], [4.84, 0.134, 13.164], [0.671, 2.4, 7.703], [4.573, 9.052, 16.487], [3.73, 6.478, 6.553], [7.495, 7.1, 5.527], [5.118, 1.367, 9.656], [7.357, 3.101, 6.168], [2.335, 3.88, 17.89], [2.192, 5.444, 19.904], [7.368, 7.152, 23.311], [1.037, 3.586, 19.534], [10.249, 0.438, 17.832], [8.515, 1.902, 23.738], [2.245, 1.784, 19.318], [8.842, 3.653, 21.925], [7.424, 5.538, 19.932], [2.189, 8.846, 19.821], [3.265, 5.398, 23.736], [0.868, 3.649, 21.733], [0.828, 8.901, 23.691], [3.655, 8.82, 18.158], [1.088, 0.091, 19.505], [8.517, 8.9, 23.739], [6.148, 3.792, 19.666], [6.116, 3.654, 21.726], [6.268, 7.15, 19.553], [3.583, 5.405, 18.475], [1.06, 7.141, 19.6], [7.368, 3.652, 23.312], [3.271, 8.905, 23.735], [6.075, 8.903, 23.68], [4.707, 8.904, 22.205], [10.358, 6.703, 18.023], [9.959, 8.902, 22.216], [3.27, 1.902, 23.734], [8.767, 8.917, 16.917], [3.587, 3.652, 21.918], [9.258, 1.883, 9.478], [7.799, 1.71, 16.367], [4.457, 0.365, 18.328], [3.591, 7.152, 21.925], [9.852, 3.29, 14.891], [4.707, 1.904, 22.205], [7.37, 0.151, 23.312], [0.826, 1.903, 23.693], [9.958, 1.903, 22.218], [2.12, 3.65, 23.315], [5.994, 0.102, 19.629], [7.291, 8.838, 19.429], [8.84, 7.155, 21.92], [6.07, 5.403, 23.683], [2.12, 7.152, 23.316], [6.117, 7.15, 21.724], [0.869, 7.155, 21.732], [4.874, 8.864, 20.014], [3.59, 0.155, 21.918], [2.326, 7.033, 17.762], [4.798, 3.741, 18.2], [2.125, 0.152, 23.317], [1.558, 8.123, 14.907], [6.302, 2.088, 15.226], [4.566, 2.297, 16.01], [10.255, 1.921, 20.014], [5.374, 1.964, 20.145], [0.823, 5.406, 23.684], [7.685, 3.582, 18.415], [8.513, 5.405, 23.735], [4.704, 5.402, 22.207], [1.261, 3.204, 14.97], [6.074, 1.905, 23.679], [1.585, 5.098, 15.384], [10.196, 5.324, 20.118], [8.922, 2.039, 17.937], [10.164, 3.742, 17.987], [8.843, 0.152, 21.926], [0.869, 0.151, 21.736], [6.118, 0.151, 21.726], [0.844, 6.722, 16.124], [9.954, 5.405, 22.211], [8.811, 9.515, 18.62], [4.891, 5.412, 20.115], [1.835, 1.78, 16.296], [8.891, 5.323, 18.533], [5.69, 8.994, 15.154], [6.062, 0.276, 14.302], [10.122, 8.998, 19.892], [2.813, 8.111, 13.61], [7.818, 0.707, 18.967], [8.713, 3.949, 13.441], [5.385, 10.204, 11.755], [3.486, 2.113, 17.671], [0.14, 0.168, 14.685], [7.589, 6.611, 17.573], [4.834, 7.019, 18.162], [1.666, 2.486, 13.183], [1.948, 9.866, 17.599], [6.933, 3.52, 14.075], [0.924, 0.122, 16.304], [0.126, 9.822, 12.947], [4.242, 9.279, 13.862], [7.056, 7.868, 15.177]]}, "structure_after_r2SCAN": {"cell_angstrom": [10.5, 10.5, 29.0], "elements": "O O O O Si O Si O O O O O Si O O Si Si Si O Si Si O O O Si O Si O O Si O O O Si O O O O O Si Si O O Si O O O O O Si Si O O O O O O Si Si O Si O O O Si Si O O Si O O Si O O Hf Hf O O O O O O O O O Hf Hf O Hf O Hf Hf Hf Hf O O Hf O Hf O O O O O O O O Hf Hf O Hf Hf Hf O O O Hf O O O O O O Hf O Hf O O O O O O Hf Hf O O O Hf O O O O Hf Hf Ga O O Sn Ga O O Ga O Sn O Sn O O O O O O Ga Sn O O", "tags": "1011000011011110101110010000111011011111000100010111010000001110010100101121121211222112121112222122121112122222112222212112111112122121111222121111111111111111111111", "positions_angstrom": [[3.36, 8.298, 10.152], [8.443, 6.073, 7.802], [5.698, 5.392, 11.96], [6.718, 9.79, 9.77], [9.724, 2.888, 8.284], [2.887, 0.908, 7.988], [4.263, 3.494, 6.956], [10.034, 6.24, 5.793], [0.858, 9.156, 10.061], [9.365, 5.717, 12.862], [4.219, 4.968, 6.289], [9.711, 6.547, 10.322], [3.527, 1.764, 9.367], [5.576, 6.923, 9.857], [9.852, 8.166, 12.53], [7.697, 0.242, 5.814], [3.009, 2.714, 12.301], [8.454, 5.959, 6.169], [9.708, 0.475, 11.643], [9.132, 6.934, 11.816], [4.087, 5.512, 12.196], [3.634, 6.554, 8.151], [2.22, 6.694, 5.987], [9.307, 6.859, 15.534], [1.938, 1.7, 6.902], [7.77, 4.581, 5.579], [6.352, 8.117, 6.073], [4.83, 7.526, 5.929], [7.543, 7.221, 11.621], [6.106, 0.538, 10.527], [7.583, 5.135, 10.054], [3.028, 2.708, 6.2], [8.921, 8.83, 8.998], [8.967, 5.55, 9.246], [8.655, 2.882, 7.096], [9.223, 3.061, 11.817], [3.701, 6.684, 13.232], [3.612, 4.122, 12.859], [2.986, 2.7, 10.722], [8.875, 1.712, 11.025], [7.491, 9.409, 8.457], [9.236, 10.458, 5.37], [0.541, 7.594, 7.887], [2.357, 9.462, 10.578], [6.641, 9.567, 5.341], [3.904, 3.24, 8.548], [10.012, 4.357, 8.918], [7.277, 1.442, 11.192], [6.643, 8.289, 7.656], [3.967, 6.874, 9.674], [6.587, 6.162, 10.844], [2.896, 0.401, 10.368], [7.672, 0.173, 7.448], [2.001, 9.317, 12.259], [0.144, 10.117, 7.655], [0.609, 8.67, 5.486], [5.844, 3.1, 6.785], [0.024, 8.908, 8.735], [0.727, 7.261, 6.287], [7.322, 1.73, 5.261], [8.074, 7.68, 16.194], [3.988, 1.582, 13.058], [3.4, 5.789, 10.746], [1.306, 0.767, 5.73], [0.179, 10.134, 6.024], [4.783, 0.203, 13.119], [0.671, 2.4, 7.703], [4.548, 9.283, 16.465], [3.73, 6.478, 6.553], [7.495, 7.1, 5.527], [5.115, 1.378, 9.638], [7.357, 3.101, 6.168], [2.192, 4.068, 17.821], [2.036, 5.662, 19.806], [7.206, 7.373, 23.214], [0.884, 3.792, 19.44], [10.107, 0.627, 17.731], [8.354, 2.124, 23.642], [2.092, 1.986, 19.234], [8.68, 3.875, 21.829], [7.276, 5.755, 19.848], [2.046, 9.066, 19.753], [3.104, 5.62, 23.639], [0.706, 3.871, 21.636], [0.667, 9.123, 23.594], [3.522, 9.026, 18.062], [0.945, 0.292, 19.41], [8.355, 9.122, 23.642], [5.992, 4.001, 19.572], [5.955, 3.876, 21.629], [6.123, 7.362, 19.462], [3.427, 5.619, 18.386], [0.913, 7.367, 19.506], [7.206, 3.874, 23.215], [3.11, 9.127, 23.638], [5.914, 9.125, 23.583], [4.546, 9.126, 22.109], [10.215, 6.909, 17.944], [9.798, 9.124, 22.12], [3.109, 2.124, 23.638], [8.583, 9.098, 16.799], [3.426, 3.874, 21.821], [9.24, 1.89, 9.469], [7.632, 1.917, 16.29], [4.293, 0.587, 18.261], [3.43, 7.374, 21.829], [9.795, 3.415, 14.853], [4.545, 2.126, 22.108], [7.209, 0.372, 23.215], [0.665, 2.125, 23.597], [9.797, 2.125, 22.121], [1.959, 3.872, 23.219], [5.855, 0.318, 19.531], [7.145, 9.043, 19.323], [8.678, 7.377, 21.824], [5.909, 5.624, 23.586], [1.959, 7.374, 23.219], [5.956, 7.372, 21.627], [0.708, 7.376, 21.635], [4.735, 9.082, 19.921], [3.429, 0.376, 21.822], [2.188, 7.251, 17.68], [4.655, 3.954, 18.103], [1.964, 0.373, 23.22], [1.501, 8.259, 14.824], [6.153, 2.222, 15.112], [4.44, 2.482, 15.94], [10.103, 2.14, 19.919], [5.224, 2.178, 20.055], [0.662, 5.628, 23.587], [7.572, 3.758, 18.4], [8.352, 5.626, 23.638], [4.543, 5.623, 22.111], [1.207, 3.386, 14.888], [5.913, 2.126, 23.582], [1.514, 5.284, 15.328], [10.039, 5.541, 20.033], [8.791, 2.241, 17.819], [10.024, 3.963, 17.893], [8.682, 0.374, 21.829], [0.708, 0.373, 21.639], [5.957, 0.373, 21.629], [0.738, 6.895, 16.034], [9.793, 5.627, 22.114], [8.66, 9.717, 18.493], [4.736, 5.619, 20.02], [1.732, 1.951, 16.223], [8.75, 5.523, 18.454], [5.615, 9.11, 15.094], [6.004, 0.376, 14.257], [9.961, 9.212, 19.792], [2.786, 8.157, 13.549], [7.677, 0.909, 18.859], [8.645, 4.021, 13.371], [5.363, 10.251, 11.738], [3.354, 2.321, 17.589], [0.025, 0.262, 14.608], [7.471, 6.771, 17.478], [4.691, 7.218, 18.08], [1.613, 2.608, 13.133], [1.798, 10.031, 17.513], [6.856, 3.638, 13.992], [0.803, 0.31, 16.212], [0.127, 9.866, 12.899], [4.178, 9.361, 13.834], [6.926, 7.936, 15.08]]}, "run_times": ["melt and quench of 2 cells with the learned potential PET-MAD, 64 runs (166 atoms): 2,485 to 5,979 s each on 4 vCPUs (AMD EPYC, Intel Xeon).", "r²SCAN relaxation, 128 runs (166 atoms): 150 to 1,558 s each on 16 vCPUs (AMD EPYC, Intel Xeon).", "HSE06 single point, 4 runs (166 atoms): 434 to 637 s each on 16 vCPUs (AMD EPYC)."]}